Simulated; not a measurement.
{"material": "Ag(001) on TiC(001) (rock salt structure)", "family": "metal films on conducting carbides and nitrides", "design": {"metal": "Ag(001)", "substrate": "TiC(001)"}, "interface": "Ag(001) on TiC(001) (rock salt structure)", "metal_structure": "fcc", "model": "A clean film on a clean face, at 0 K. It is strained to a common cell with at least six of its atoms to a layer, and never to a smaller one or a multiple of that, even where the two lattices match, so it usually meets the face at many different sites. The work of adhesion is the work to part them, or twice the metal's surface energy if that is less. The contact angle follows from it by the Young–Dupré equation.", "method": "r²SCAN+rVV10 with PAW at 450 eV, in the DFT code. The learned potential PET-MAD searched for the face's reconstruction and the film's placing, and DFT relaxed the lowest that it found, with the ceramic's lower half held and the film's outer layers rigid. There is no dipole correction. Each material's crystal and surface energy, and an insulator's band edges, were calculated once beforehand, and aren't among this design's timed runs.", "check_against_measurements": {"summary": "The work of adhesion was compared with published wetting, mostly read at second hand (Samsonov 1980, Xiao 1996, Nicholas 1998, Frage 2002, and others). Nearly all is of liquid drops, whose works were divided by 0.78, the median ratio of the liquids' measured tensions to the calculated surface energies. Only six pairs on these crystals were scored, too few for a verdict. Changes between Ag, Cu, Co and Ni on TiN were 0.89 J/m² off, against 1.68 for predicting none. The one change of substrate was 2.7 J/m² off, against a single doubtful angle for Co on ZrN, so the least change is supported only for a change of metal. On TiN and TiC, Ag, Cu, Co and Sn came out 0.5 to 1.2 J/m² too high. Pairs that reacted in the laboratory or were disputed were left out, though some are allowed here, such as Co on TiC. The angle was not scored, and the height is unchecked. Those six are all on the rock salt structure. Two that were found later, Cu on Mo₂C and Ag on Ti₂SnC, were missed by 0.1 and 0.2 J/m². The second was calculated to wet fully, so its value is just twice silver's surface energy. The other structures are unchecked, as are films of Sb, Bi and compounds.", "properties": {"work of adhesion": {"bar": "missed, with an error in a change of 1.30 J/m² where at most 0.45 was allowed, on 4 independent changes where 8 were needed", "least_change_taken_as_resolved": "1.5 J/m²"}}}, "work_of_adhesion_J_per_m2": 1.61, "work_to_part_J_per_m2": 1.61, "work_to_part_before_sides_relax_J_per_m2": 1.71, "work_to_part_by_PET_MAD_J_per_m2": 1.25, "given_back_as_sides_relax_J_per_m2": {"film": 0.07, "ceramic": 0.03}, "contact_angle_degrees": 76, "metal_surface_energy_J_per_m2": 1.29, "ceramic_surface_energy_mean_of_both_faces_J_per_m2": 2.1, "first_layer_above_highest_ceramic_atom_angstrom": 2.34, "first_layer_to_nearest_ceramic_atom": {"Ag–C": {"least_angstrom": 2.35, "mean_angstrom": 2.69, "film_atoms": 9, "film_atoms_near_the_least": 4, "near_means_within_angstrom": 0.35}, "Ag–Ti": {"least_angstrom": 2.77, "mean_angstrom": 2.82, "film_atoms": 9, "film_atoms_near_the_least": 9, "near_means_within_angstrom": 0.35}}, "in_the_top_angstrom_of_a_cell_of_the_bare_face": "1 C and 1 Ti", "area_angstrom2": 74.7, "film_principal_strains": [-0.0004, -0.0004], "angle_as_laid_between_film_shortest_in_plane_bond_and_face_shortest_repeat_degrees": 45.0, "k_mesh": [3, 3, 1], "structure_relaxed_by_PET_MAD": {"cell_angstrom": [[6.111, 6.111, 0.0], [-6.111, 6.111, 0.0], [0.0, 0.0, 26.159]], "elements": ["C", "C", "C", "C", "C", "C", "C", "C", "Ti", "Ti", "Ti", "Ti", "Ti", "Ti", "Ti", "Ti", "C", "C", "C", "C", "C", "C", "C", "C", "Ti", "Ti", "Ti", "Ti", "Ti", "Ti", "Ti", "Ti", "C", "C", "C", "C", "C", "C", "C", "C", "Ti", "Ti", "Ti", "Ti", "Ti", "Ti", "Ti", "Ti", "C", "C", "C", "C", "C", "C", "C", "C", "Ti", "Ti", "Ti", "Ti", "Ti", "Ti", "Ti", "Ti", "Ag", "Ag", "Ag", "Ag", "Ag", "Ag", "Ag", "Ag", "Ag", "Ag", "Ag", "Ag", "Ag", "Ag", "Ag", "Ag", "Ag", "Ag", "Ag", "Ag", "Ag", "Ag", "Ag", "Ag", "Ag", "Ag", "Ag", "Ag", "Ag", "Ag", "Ag", "Ag", "Ag", "Ag", "Ag", "Ag"], "positions_angstrom": [[-1.527, 4.582, 5.5], [-1.527, 7.637, 5.5], [-4.583, 7.637, 5.5], [1.528, 4.582, 5.5], [1.528, 7.637, 5.5], [1.528, 10.692, 5.5], [-1.527, 10.692, 5.5], [4.583, 7.637, 5.5], [-3.055, 3.055, 5.599], [-3.055, 6.11, 5.599], [-6.11, 6.11, 5.599], [0.0, 3.055, 5.599], [0.0, 6.11, 5.599], [0.0, 9.166, 5.599], [-3.055, 9.166, 5.599], [3.056, 6.11, 5.599], [-3.055, 3.055, 7.687], [-3.055, 6.111, 7.687], [0.0, 0.0, 7.687], [0.0, 3.055, 7.687], [0.0, 6.111, 7.687], [-0.0, 9.166, 7.687], [3.055, 3.055, 7.687], [3.055, 6.111, 7.687], [-1.528, 4.583, 7.687], [-1.528, 7.638, 7.687], [1.528, 1.528, 7.687], [1.528, 4.583, 7.687], [1.528, 7.638, 7.687], [-4.583, 4.583, 7.687], [4.583, 4.583, 7.687], [-1.528, 1.528, 7.687], [-1.527, 4.58, 9.861], [-1.527, 7.636, 9.854], [1.528, 1.525, 9.86], [1.528, 4.58, 9.873], [1.528, 7.636, 9.86], [-4.582, 4.58, 9.866], [4.584, 4.58, 9.86], [-1.527, 1.525, 9.854], [-3.061, 3.064, 9.822], [-3.061, 6.104, 9.822], [0.008, -0.006, 9.821], [-0.001, 3.054, 9.828], [-0.001, 6.113, 9.828], [0.008, 9.174, 9.821], [3.058, 3.054, 9.827], [3.058, 6.113, 9.827], [-3.058, 3.06, 12.066], [-3.058, 6.108, 12.065], [0.005, -0.003, 12.064], [-0.002, 3.053, 12.058], [-0.003, 6.114, 12.058], [0.004, 9.171, 12.065], [3.059, 3.053, 12.055], [3.059, 6.114, 12.055], [-1.525, 4.583, 11.923], [-1.525, 7.638, 11.903], [-4.582, 7.639, 11.922], [1.53, 4.583, 11.935], [1.529, 7.637, 11.921], [-4.582, 4.584, 11.968], [-1.527, 10.694, 11.921], [-1.525, 1.528, 11.902], [1.531, 12.67, 14.506], [3.51, 10.69, 14.508], [-0.418, 14.856, 14.329], [-0.449, 10.691, 14.508], [1.53, 8.712, 14.507], [-2.636, 12.636, 14.329], [3.472, 14.862, 14.328], [5.689, 12.638, 14.331], [1.525, 16.805, 14.729], [1.532, 14.712, 16.556], [3.604, 12.764, 16.47], [5.55, 10.69, 16.557], [-0.538, 12.762, 16.471], [1.533, 10.69, 16.596], [3.604, 8.616, 16.469], [-2.49, 10.691, 16.555], [-0.54, 8.62, 16.471], [1.531, 6.671, 16.557], [1.533, 12.727, 18.621], [3.57, 10.69, 18.621], [-0.504, 14.764, 18.621], [-0.504, 10.69, 18.621], [1.533, 8.653, 18.621], [-2.541, 12.727, 18.621], [3.57, 14.764, 18.621], [5.607, 12.727, 18.621], [1.533, 16.8, 18.621], [1.533, 14.764, 20.659], [3.57, 12.727, 20.659], [5.607, 10.69, 20.659], [-0.504, 12.727, 20.659], [1.533, 10.69, 20.659], [3.57, 8.653, 20.659], [-2.541, 10.69, 20.659], [-0.504, 8.653, 20.659], [1.533, 6.616, 20.659]]}, "structure_relaxed_by_DFT": {"cell_angstrom": [[6.111, 6.111, 0.0], [-6.111, 6.111, 0.0], [0.0, 0.0, 26.159]], "elements": ["C", "C", "C", "C", "C", "C", "C", "C", "Ti", "Ti", "Ti", "Ti", "Ti", "Ti", "Ti", "Ti", "C", "C", "C", "C", "C", "C", "C", "C", "Ti", "Ti", "Ti", "Ti", "Ti", "Ti", "Ti", "Ti", "C", "C", "C", "C", "C", "C", "C", "C", "Ti", "Ti", "Ti", "Ti", "Ti", "Ti", "Ti", "Ti", "C", "C", "C", "C", "C", "C", "C", "C", "Ti", "Ti", "Ti", "Ti", "Ti", "Ti", "Ti", "Ti", "Ag", "Ag", "Ag", "Ag", "Ag", "Ag", "Ag", "Ag", "Ag", "Ag", "Ag", "Ag", "Ag", "Ag", "Ag", "Ag", "Ag", "Ag", "Ag", "Ag", "Ag", "Ag", "Ag", "Ag", "Ag", "Ag", "Ag", "Ag", "Ag", "Ag", "Ag", "Ag", "Ag", "Ag", "Ag", "Ag"], "positions_angstrom": [[-1.527, 4.582, 5.5], [-1.527, 7.637, 5.5], [-4.583, 7.637, 5.5], [1.528, 4.582, 5.5], [1.528, 7.637, 5.5], [1.528, 10.692, 5.5], [-1.527, 10.692, 5.5], [4.583, 7.637, 5.5], [-3.055, 3.055, 5.599], [-3.055, 6.11, 5.599], [-6.11, 6.11, 5.599], [0.0, 3.055, 5.599], [0.0, 6.11, 5.599], [0.0, 9.166, 5.599], [-3.055, 9.166, 5.599], [3.056, 6.11, 5.599], [-3.055, 3.055, 7.687], [-3.055, 6.111, 7.687], [0.0, 0.0, 7.687], [0.0, 3.055, 7.687], [0.0, 6.111, 7.687], [0.0, 9.166, 7.687], [3.055, 3.055, 7.687], [3.055, 6.111, 7.687], [-1.528, 4.583, 7.687], [-1.528, 7.638, 7.687], [1.528, 1.528, 7.687], [1.528, 4.583, 7.687], [1.528, 7.638, 7.687], [-4.583, 4.583, 7.687], [4.583, 4.583, 7.687], [-1.528, 1.528, 7.687], [-1.532, 4.583, 9.848], [-1.528, 7.638, 9.846], [1.528, 1.524, 9.848], [1.528, 4.583, 9.848], [1.528, 7.642, 9.848], [-4.583, 4.583, 9.86], [4.587, 4.583, 9.848], [-1.528, 1.528, 9.846], [-3.06, 3.06, 9.816], [-3.06, 6.106, 9.816], [0.005, -0.004, 9.816], [-0.003, 3.052, 9.812], [-0.003, 6.114, 9.811], [0.005, 9.171, 9.816], [3.059, 3.052, 9.812], [3.059, 6.114, 9.812], [-3.058, 3.058, 12.076], [-3.058, 6.108, 12.076], [0.003, -0.002, 12.077], [-0.002, 3.053, 12.04], [-0.002, 6.113, 12.039], [0.003, 9.169, 12.076], [3.057, 3.054, 12.04], [3.057, 6.113, 12.04], [-1.511, 4.583, 11.911], [-1.528, 7.638, 11.906], [-4.583, 7.655, 11.911], [1.528, 4.583, 11.9], [1.528, 7.622, 11.91], [-4.583, 4.583, 11.956], [-1.544, 10.694, 11.911], [-1.528, 1.528, 11.906], [1.532, 12.659, 14.449], [3.499, 10.69, 14.451], [-0.41, 14.86, 14.32], [-0.439, 10.691, 14.448], [1.53, 8.722, 14.45], [-2.642, 12.63, 14.319], [3.47, 14.861, 14.32], [5.702, 12.629, 14.318], [1.53, 16.798, 14.699], [1.53, 14.701, 16.49], [3.602, 12.761, 16.392], [5.542, 10.69, 16.489], [-0.542, 12.762, 16.391], [1.529, 10.69, 16.532], [3.601, 8.618, 16.392], [-2.482, 10.69, 16.49], [-0.542, 8.618, 16.391], [1.53, 6.677, 16.489], [1.531, 12.727, 18.516], [3.567, 10.69, 18.516], [-0.506, 14.764, 18.516], [-0.506, 10.69, 18.516], [1.531, 8.654, 18.516], [-2.543, 12.727, 18.516], [3.567, 14.764, 18.516], [5.604, 12.727, 18.516], [1.531, 16.801, 18.516], [1.531, 14.764, 20.554], [3.567, 12.727, 20.554], [5.604, 10.69, 20.554], [-0.506, 12.727, 20.554], [1.531, 10.69, 20.554], [3.567, 8.654, 20.554], [-2.543, 10.69, 20.554], [-0.506, 8.654, 20.554], [1.531, 6.617, 20.554]]}, "run_times": ["search of a film's placings with PET-MAD (100 atoms): 41 s on 16 vCPUs (Intel Xeon).", "r²SCAN+rVV10 relaxation of a slab, 5 runs (36 to 100 atoms): 47 to 220 s each on 16 vCPUs (AMD EPYC, Intel Xeon)."]}